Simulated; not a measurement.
{"formula": "La8IrIn3", "space_group": "P6_3mc", "property": "relaxed structure and formation energy", "method": {"name": "r²SCAN", "program": "dft", "known_error": "On alloys and other crystals with few anions or none in our tests, it missed measured formation enthalpies by 0.05 eV per atom and volumes by 1.5% on average. Its competing phases and elements may have used any of our builds. Put on one zero, their energies agreed within 0.13 meV per atom in nine of ten, but about one magnetic run in fifty ended in another state."}, "notes": ["A learned potential took the relaxation's first steps, and DFT finished it. No distortion of lower symmetry was looked for, except any that an order of spins or orbitals brings, so the crystal may be unstable against one.", "The values with spin–orbit coupling rest on a further run, with no atom moved. All the others leave it out.", "The hull is built from a list of measured and predicted phases of these elements, in the same method. Most of those were relaxed by a learned potential and then loosely by DFT, which in a few left the potential's cell as it was.", "In our tests the cohesive energies of 22 transition metals missed by 0.4 eV per atom on average, and a compound carries its elements' errors in proportion.", "The states at the Fermi level are averaged over about 0.1 eV.", "A label such as La1 counts that element's sites, in the structure's order.", "The formation energy is relative to double hcp La, fcc Ir and tetragonal In.", "Our list of phases has no other structure of this formula, so none was compared."], "values": {"formation_energy_eV_per_atom": -0.574, "energy_above_hull_meV_per_atom": 0, "cohesive_energy_eV_per_atom": 4.39, "band_gap_eV": 0.0, "states_at_fermi_level_per_eV_per_atom": 0.38, "unenhanced_sommerfeld_coefficient_mJ_per_K2_per_mol_of_atoms": 0.89, "density_g_per_cm3": 7.11, "volume_Å3_per_atom": 32.07, "magnetic_order": "none", "formation_energy_with_spin_orbit_eV_per_atom": -0.574, "band_gap_with_spin_orbit_eV": 0.0, "states_at_fermi_level_with_spin_orbit_per_eV_per_atom": 0.38, "dimensions_of_bonding": 3, "is_polar": true, "nearest_neighbours_Å": {"La–Ir": 2.93, "La–In": 3.27}, "neighbours": {"La1": "6 In (3 at 3.61 and 3 at 3.65 Å) and 8 La (2 at 3.64, 3 at 3.73 and 3 at 3.94 Å)", "La2": "1 Ir at 2.93 Å, 3 In at 3.38 Å and 9 La (3 at 3.79, 3 at 3.90 and 3 at 3.95 Å)", "La3": "1 Ir at 3.04 Å, 4 In (2 at 3.27, 1 at 3.46 and 1 at 3.83 Å) and 7 La at 3.41 to 3.94 Å [distorted anticuboctahedron]", "La4": "1 Ir at 2.93 Å, 8 La at 3.41 to 3.95 Å and 4 In (2 at 3.48 and 2 at 4.01 Å)", "Ir": "7 La (4 at 2.93 and 3 at 3.04 Å)", "In": "11 La at 3.27 to 4.01 Å"}, "lowest_mixture_of_other_formulas": [{"formula": "La4IrIn", "space_group": "F-43m", "share_of_atoms": 0.5, "formation_energy_eV_per_atom": -0.606, "structure_is_by_analogy": true}, {"formula": "La5In3", "space_group": "I4/mcm", "share_of_atoms": 0.333, "formation_energy_eV_per_atom": -0.547, "structure_is_by_analogy": true}, {"formula": "La3In", "space_group": "P6_3/mmc", "share_of_atoms": 0.167, "formation_energy_eV_per_atom": -0.392, "structure_is_by_analogy": true}], "energy_above_that_mixture_meV_per_atom": -24}, "structure": {"cell": {"a": 11.052, "c": 7.275}, "sites": [["La", "2a", 0, 0, 0], ["La", "2b", "1/3", "2/3", 0.1207], ["La", "6c", 0.1761, 0.8239, 0.7801], ["La", "6c", 0.4647, 0.5353, 0.5111], ["Ir", "2b", "1/3", "2/3", 0.7179], ["In", "6c", 0.1641, 0.8359, 0.2551]], "relaxed_in": "r²SCAN", "before_relaxation": {"source": "a guess, made by putting other elements into another crystal's structure, and relaxing or resizing it with learned potentials", "space_group": "P6_3mc", "cell": {"a": 11.015, "c": 7.179}, "sites": [["La", "2a", 0, 0, 0], ["La", "2b", "1/3", "2/3", 0.1096], ["La", "6c", 0.1724, 0.8276, 0.7774], ["La", "6c", 0.464, 0.536, 0.507], ["Ir", "2b", "1/3", "2/3", 0.7283], ["In", "6c", 0.1666, 0.8334, 0.2537]]}}, "notes_on_the_results": {"notes": ["The La₃In in the mixture lies 6 meV per atom below a measured form, which is in space group Pm-3m (COD 1538828).", "The relaxed crystal is itself among the listed phases, one built by analogy with a form of Y₈CoIn₃.", "No lower state came from starting with parallel spins."]}, "run_times": {"relaxation_and_ground_state": ["The learned potential PET-MAD, first guess at the structure, which DFT may not use (24 atoms): 11 s on 4 vCPUs (Intel Xeon).", "r²SCAN single point, 2 runs (24 atoms): 65 s (80 k-points, light settings) and 2.2 min (16 k-points, spin-polarised) on 4 vCPUs (Intel Xeon).", "r²SCAN single point, 3 runs (24 atoms): from 26 s to 45 s (both of those: 80 k-points, spin-polarised, light settings) on 16 vCPUs (Intel Xeon), summing to 1.8 min.", "r²SCAN relaxation (24 atoms, 96 k-points, 6 steps): 70 s on 16 vCPUs (Intel Xeon).", "r²SCAN single point with band energies (24 atoms, 96 k-points, bands at 47 k-points): 54 s on 16 vCPUs (AMD EPYC).", "r²SCAN single point with density of states (24 atoms, 36 k-points, 288-point k-mesh for the density of states): 70 s on 16 vCPUs (Intel Xeon).", "r²SCAN+SOC single point with density of states (24 atoms, 36 k-points, 288-point k-mesh for the density of states): 3.5 min on 16 vCPUs (Intel Xeon).", "Together these used 2.5 vCPU-hours."]}}